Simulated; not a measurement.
{"title": "Ordered monolayers of R–SH (R = octyl) on bare monoclinic WO₃(001)", "method": "Plane-wave PAW DFT in VASP 6.6.1, at 0 K with no vibrations. rev-vdW-DF2 relaxed the structures, and r²SCAN+rVV10, optB88-vdW and BEEF-vdW are single points on those. The three vdW-DFs use VASP's recommended PAW datasets at 500 eV, and r²SCAN+rVV10 harder ones at 600 eV. The single points have real-space projectors, a dipole correction and on a metal a finer mesh of k-points than the relaxations. Smearing is Gaussian, of 0.15 eV on a metal and otherwise 0.03, and energies are extrapolated to none. At each density, rigid molecules with extended chains were packed from random starts, the learned potential PET-MAD-S with D3 relaxed and varied the best of those, and DFT relaxed the lowest few. The free molecule is the lowest of up to four conformers, with its chain extended. A second search on the potential began from the lowest arrangements of the heads and their protons that it had found with ethyl tails.", "known_errors": "This kind of calculation missed our marks against measured monolayers, each of which was compared at its measured density, or else at the one with the lowest energy per molecule. For 33 layers the change of work function was off by 0.5 to 0.6 eV (69 to 87%, by the functional), mostly too negative, which is about as poor as guessing one value. Only 8 of those were measured from a clean face, and there rev-vdW-DF2 was off by 0.4 eV (56%). The tilts of 22 were off by 23° (109%), mostly too large. The thicknesses of 13 were off by 18%, and the densities of 18 by 19%, both mostly too small. The energies are unchecked. A second, harder search of 55 random layers found a packing over 0.1 eV lower for 3 of them, by up to 0.3 eV (16%). It moved their changes of work function, which depend strongly on the packing, by about 0.14 eV (12%) on average, and by up to 1.6 eV. Finer k-points moved 16 layers' energies by at most 0.02 eV (0.3% on average). The layer is a perfect crystal with at most three molecules in its cell, on a flat face. So small a cell can space the heads unevenly, which overstates a layer's crowding. A real layer has disordered chains, domains and pinholes, and may rebuild the face, as thiolates do on Cu, Ag and Au by binding adatoms. The search started from the stated form of the head, with acidic protons free to move, so another form may be lower. No barrier to forming the layer, or to its falling apart, was calculated. The energies leave out the entropy that a gas loses on binding, and any solvent, so they don't by themselves say which density forms. ", "face": {"name": "bare monoclinic WO₃(001)", "made": "The slab was cut from the bulk crystal, with 4 layers of octahedra, of which the lowest 2 are held. Half of the outer W keep their upright O. Its back is bare and relaxed. It keeps the lattice constants of r²SCAN+rVV10, and was relaxed again in each layer's own cell.", "caveat": "The crystal's relaxed lattice is up to 2.5% from the measured one (Acta Cryst. B 25, 1420), and the slab's W planes lie 3 to 4% further apart than in that relaxed crystal."}, "molecule": {"formula": "C₈H₁₈S", "smiles": "SCCCCCCCC", "R": "octyl"}, "equation": "R–SH → RS* + H*", "notation": "* marks what is on the face, and a negative energy is downhill from the clean face and the gas. The H* is on one of the face's anions. A tilt is from the face's normal, and the thickness runs from the clean face's highest atom to each molecule's highest, both other than H, and is averaged over the cell's molecules. The change of work function is that of the vacuum level over the face, against that under the slab. It leaves out band bending.", "layers": [{"molecules_per_nm²": 3.69, "area_per_molecule_Å²": 27.1, "molecules_in_the_cell": 2, "k_points": "2×2", "energy_of_the_equation_per_molecule_eV": {"rev-vdW-DF2": -1.51, "r²SCAN+rVV10": -1.58, "optB88-vdW": -1.87, "BEEF-vdW": -1.05}, "energy_per_area_in_rev-vdW-DF2_eV_per_nm²": -5.6, "change_of_work_function_eV": {"rev-vdW-DF2": -1.85, "r²SCAN+rVV10": -1.86, "optB88-vdW": -1.85, "BEEF-vdW": -1.84}, "tilt_of_each_tail_degrees": [49, 49], "thickness_Å": 7.3, "gauche_bonds_within_the_cell's_tails": 0, "each_molecule's_bonds_to_the_face_Å": ["S–W 2.87", "S–W 2.85"], "packings_relaxed_with_the_potential": 421, "DFT's_other_packings_above_it_eV_per_molecule": [0.01, 0.02], "doubts": ["Some of these results are doubtful; see the notes after them."], "notes_on_the_results": {"doubts": ["Protons moved as it relaxed. In each cell the molecules have given none to the face, where by the equation they give 2. The values are of the relaxed structure."]}}, {"molecules_per_nm²": 1.84, "area_per_molecule_Å²": 54.2, "molecules_in_the_cell": 1, "k_points": "2×2", "energy_of_the_equation_per_molecule_eV": {"rev-vdW-DF2": -1.47, "r²SCAN+rVV10": -1.54, "optB88-vdW": -1.8, "BEEF-vdW": -1.0}, "energy_per_area_in_rev-vdW-DF2_eV_per_nm²": -2.7, "change_of_work_function_eV": {"rev-vdW-DF2": -1.21, "r²SCAN+rVV10": -1.22, "optB88-vdW": -1.21, "BEEF-vdW": -1.19}, "tilt_of_each_tail_degrees": [73], "thickness_Å": 3.8, "gauche_bonds_within_the_cell's_tails": 0, "each_molecule's_bonds_to_the_face_Å": ["S–W 2.79"], "packings_relaxed_with_the_potential": 216, "DFT's_other_packings_above_it_eV_per_molecule": [0.02, 0.07], "doubts": ["Some of these results are doubtful; see the notes after them."], "notes_on_the_results": {"doubts": ["Protons moved as it relaxed. In each cell the molecules have given none to the face, where by the equation they give 1. The values are of the relaxed structure."]}}], "between_the_densities": {"molecules_per_nm²_with_the_lowest_energy_per_molecule": {"rev-vdW-DF2": 3.69, "r²SCAN+rVV10": 3.69, "optB88-vdW": 3.69, "BEEF-vdW": 3.69}, "one_density_is_within_0.05_eV_of_the_lowest_in_every_method": true, "energy_of_each_added_molecule_eV": {"from 1.84 to 3.69 per nm²": {"rev-vdW-DF2": -1.6, "r²SCAN+rVV10": -1.6, "optB88-vdW": -2.0, "BEEF-vdW": -1.1}}, "note": "An added molecule's energy is a small difference between two layers, which magnifies their errors several times."}, "structure_of_one_layer": {"molecules_per_nm²": 3.69, "cell_Å": [[5.187, 5.208, 0.0], [-5.229, 5.208, 0.0], [0.0, 0.0, 48.0]], "atoms_Å": ["O -0.80 6.32 1.00 held", "O -1.10 1.44 1.01 held", "O 2.88 4.85 2.70 held", "O -2.56 7.49 2.78 held", "O -4.86 5.13 2.78 held", "W 4.05 6.33 2.66 held", "W -1.08 6.26 2.66 held", "O -2.29 4.81 2.75 held", "O 0.05 7.77 3.19 held", "W -3.74 3.76 3.41 held", "W 1.56 3.66 3.41 held", "O 0.37 5.11 3.17 held", "O 2.63 7.51 3.17 held", "O 0.11 2.53 3.24 held", "O 4.07 5.95 4.96 held", "O -1.42 6.23 4.98 held", "O 1.92 3.69 5.10 held", "O -3.69 4.07 5.10 held", "O 0.40 7.39 6.67 held", "O -2.21 2.54 6.73 held", "O 0.05 4.71 6.72 held", "W -1.01 6.20 6.66 held", "W -1.07 1.10 6.66 held", "O 0.46 2.13 6.73 held", "O 2.63 5.15 7.22 held", "W 1.60 3.62 7.29 held", "W -3.71 3.69 7.29 held", "O -0.02 9.96 7.22 held", "O -2.19 7.70 7.23 held", "O -2.53 5.11 7.28 held", "O -0.68 6.24 8.86 held", "O -0.98 1.37 8.87 held", "O 1.50 8.46 9.00", "O 1.20 3.57 9.01", "O 3.13 4.64 10.55", "O -2.56 7.25 10.66", "O -4.63 5.12 10.67", "W 4.22 6.15 10.59", "W -1.02 6.17 10.59", "O -2.04 4.60 10.63", "O 0.02 7.74 11.14", "W 1.59 8.75 11.17", "W 1.59 3.59 11.17", "O 0.56 5.15 11.10", "O 2.67 7.22 11.10", "O 0.08 2.49 11.21", "O 4.19 5.79 12.77", "O -1.31 6.06 12.78", "O 1.99 3.60 12.89", "O -3.49 3.87 12.91", "O 0.61 7.16 14.53", "O -1.94 2.43 14.68", "O 0.12 4.54 14.67", "W -0.94 6.11 14.51", "W 4.31 6.07 14.51", "O 0.67 1.92 14.59", "O 2.74 5.09 15.09", "W 1.69 3.51 15.11", "W 1.70 8.69 15.12", "O 0.10 9.74 14.98", "O -1.96 7.65 14.99", "O -2.43 5.05 15.17", "O 1.62 8.34 16.81", "O 1.43 3.39 16.82", "S -0.50 6.26 17.34", "C -1.00 4.68 18.13", "C -2.06 4.91 19.20", "C -2.48 3.58 19.84", "C -3.50 3.74 20.97", "C -4.05 2.40 21.44", "C -5.02 2.50 22.62", "C -5.60 1.15 23.05", "C -6.58 1.25 24.22", "H -0.08 4.25 18.56", "H -1.35 4.00 17.35", "H -2.95 5.40 18.75", "H -1.68 5.61 19.97", "H -1.58 3.07 20.23", "H -2.89 2.93 19.06", "H -4.33 4.38 20.63", "H -3.04 4.27 21.83", "H -4.56 1.90 20.59", "H -3.21 1.73 21.72", "H -4.51 2.97 23.48", "H -5.85 3.19 22.36", "H -4.77 0.47 23.32", "H -6.10 0.68 22.18", "H -7.43 1.91 23.96", "H -6.99 0.27 24.49", "H -6.09 1.67 25.11", "S -0.63 1.16 17.33", "C -0.99 -0.48 18.09", "C -2.00 -0.32 19.22", "C -2.42 -1.66 19.82", "C -3.42 -1.50 20.97", "C -4.01 -2.84 21.43", "C -4.98 -2.71 22.61", "C -5.58 -4.04 23.04", "C -6.56 -3.91 24.21", "H -0.03 -0.89 18.45", "H -1.36 -1.15 17.30", "H -2.90 0.21 18.84", "H -1.58 0.34 20.00", "H -1.53 -2.20 20.18", "H -2.86 -2.28 19.02", "H -4.24 -0.83 20.65", "H -2.94 -1.00 21.82", "H -4.54 -3.31 20.57", "H -3.20 -3.53 21.70", "H -4.45 -2.25 23.47", "H -5.79 -2.01 22.34", "H -4.76 -4.74 23.32", "H -6.09 -4.51 22.18", "H -7.39 -3.24 23.95", "H -6.99 -4.89 24.49", "H -6.06 -3.50 25.10", "H 0.72 1.08 17.31", "H 0.83 6.03 17.28"]}, "run_times": ["rev-vdW-DF2 relaxation of a molecule in VASP, with the learned potential PET-MAD-S choosing the steps, 2 runs (27 atoms): 268 to 273 s each on 32 vCPUs (AMD EPYC).", "single points of a molecule in VASP, in rev-vdW-DF2, optB88-vdW, BEEF-vdW (27 atoms): 271 s on 32 vCPUs (AMD EPYC).", "single points of a molecule in VASP, in r²SCAN+rVV10 (27 atoms): 659 s on 32 vCPUs (AMD EPYC).", "search over packings with the learned potential PET-MAD-S and D3, 6 runs (82 to 118 atoms): 599 to 1,049 s each on 32 vCPUs (AMD EPYC, Intel Xeon).", "rev-vdW-DF2 relaxation in VASP, with the learned potential PET-MAD-S choosing the steps, 11 runs (64 to 118 atoms): 1,042 to 23,985 s each on 32 vCPUs (AMD EPYC, Intel Xeon).", "single points in VASP, in rev-vdW-DF2, optB88-vdW, BEEF-vdW, 3 runs (64 to 118 atoms): 496 to 729 s each on 32 vCPUs (AMD EPYC).", "single points in VASP, in r²SCAN+rVV10, 3 runs (64 to 118 atoms): 739 to 1,626 s each on 32 vCPUs (AMD EPYC, Intel Xeon).", "single points in VASP, in rev-vdW-DF2, with spin, 2 runs (91 to 118 atoms): 584 to 785 s each on 32 vCPUs (AMD EPYC).", "search over packings with the learned potential PET-MAD-S and D3, 6 runs (73 to 91 atoms): 320 to 607 s each on 16 vCPUs (AMD EPYC, Intel Xeon)."]}